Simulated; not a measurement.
{"formula": "ScTiZn6", "space_group": "P-6m2", "property": "orbital make-up of the electronic states", "method": {"name": "r²SCAN, with Löwdin's projections of the states", "program": "our DFT code", "known_error": "In our tests on 61 crystals, our DFT code and VASP agreed within 0.05 eV on a centre and 1 point on a share nine times in ten, but another choice of orbitals often changes a share by 10 to 60% of itself, and typically moves a centre by 0.1 eV, or by 0.3 for an early metal's d and 0.7 for a metal's p."}, "notes": ["Our DFT code projects the states on free atoms' orbitals, made orthogonal by Löwdin's method, and our own script averages over energy, so counts and shares are approximate.", "A shell's centre is the mean energy of the middle 80% of its filled states, over all its element's atoms, and its marks are the means around their 10% and 90% points. Its count includes its share of the bonds, so a formally empty shell has one too.", "In our tests against measurement (in arXiv:1505.05245 and arXiv:2007.11150), r²SCAN put the d states of Zn and Cd 1.6 to 3.2 eV too high.", "Energies are from the Fermi level, and states are counted down to −17 eV. A shell may have gaps between its marks, so its centre is a mean and needn't be a level. Weight in a distant band can pull a mark far out, and the centre too.", "Densities of states are of both spins, and are converged to about 5%, except beside narrow peaks and in dips. Those at the Fermi level are averaged over about 0.1 eV, so beside a steep edge they take in its tail.", "The rest of the states lies in shells that aren't named, such as most elements' outer s, or in no orbital, as between the atoms. Most metals' empty p shells aren't projected on, so their neighbours' counts and shares take in part of that weight.", "The d shell of Sc is wide enough to take in part of the neighbours' states, so its weight in the filled states and at the Fermi level can be too high."], "structure": {"cell": {"a": 5.704, "c": 4.309}, "sites": [["Sc", "1a", 0, 0, 0], ["Ti", "1d", "1/3", "2/3", 0.5], ["Zn", "3j", 0.5023, 0.4977, 0], ["Zn", "3k", 0.8254, 0.1746, 0.5]], "relaxed_in": "r²SCAN", "starting_structure": "a calculated one from the Alexandria database"}, "values": {"filled_shells": {"Sc 3d": {"electrons_per_atom": 2.5, "centre_eV": -1.78, "lower_mark_eV": -5.8, "upper_mark_eV": -0.3}, "Ti 3d": {"electrons_per_atom": 3.4, "centre_eV": -1.41, "lower_mark_eV": -4.7, "upper_mark_eV": -0.2}, "Zn 3d": {"electrons_per_atom": 10.0, "centre_eV": -7.52, "lower_mark_eV": -8.1, "upper_mark_eV": -7.0}}, "states_at_the_fermi_level_per_eV_per_atom": 0.37, "mean_states_per_eV_per_atom_in_ranges_from_the_fermi_level": {"−1.5 to 0 eV": 0.5, "−0.3 to 0 eV": 0.45, "0 to 0.3 eV": 0.49, "0 to 1.5 eV": 0.46}, "shares_at_the_fermi_level_percent": {"Ti 3d": 41, "Sc 3d": 27, "Zn 3d": 2, "the rest": 30}, "states_at_the_fermi_level_per_eV_per_atom_of_its_element": {"Sc 3d": 0.81, "Ti 3d": 1.21, "Zn 3d": 0.011}}, "ground_state": {"method": "r²SCAN", "program": "our DFT code", "energy_above_hull_meV_per_atom": 39, "magnetic_order": "none"}, "notes_on_the_results": {"notes": ["Within 1.5 eV of the Fermi level the density of states, per eV and atom and averaged over about 0.1 eV, is highest (0.89) at +1.05 eV. It stays above half of that from +0.83 to +1.23 eV. Within 1.5 eV of the Fermi level it is lowest (0.24) at +1.35 eV."]}, "run_times": {"this_property": ["Our DFT code, r²SCAN single point with density of states (8 atoms, 392 k-points, 2,535-point k-mesh for the density of states): 45 s on 4 vCPUs (AMD EPYC)."]}}